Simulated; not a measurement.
{"material": "amorphous Ta₀.₉Nb₀.₁O₂.₅ on GaN", "family": "amorphous insulators on GaN and silicon carbide", "design": {"channel": "GaN", "host": "Ta", "guest": "Nb", "share": 0.1, "nitrogen": 0}, "what": "one periodic stack of amorphous Ta₀.₉Nb₀.₁O₂.₅ and GaN(0001), with two interfaces", "formula": "Ga120Nb3Ta27H18N120O84", "method": "Quenched from the melt with the learned potential PET-MAD, and partly relaxed in r²SCAN with the channel's inner planes held. The barriers use this stack's line-up, HSE06 edges for the channel, and dielectric-dependent PBE0 edges for the vibrating glass. The channel is two mirrored halves, whose backs are capped with hydrogen and face each other across a gap.", "check_against_measurements": {"summary": "Barriers for holes were compared with 18 photoemission values from three groups, mostly of simple oxides on GaN. A change of insulator within one group's values was 0.63 eV off, against 1.03 eV for predicting no change, but among the metal oxides alone it was hardly better than predicting no change. Barriers for electrons failed the same check (1.6 eV off, no better than no change), and oxynitrides, the interface's own dipole and the other properties are unchecked.", "properties": {"barrier for holes": {"bar": "missed, with an error in a change of 0.63 eV, where 0.5 was allowed and predicting no change gives 1.03", "least_change_taken_as_resolved": "0.65 eV"}}, "failed": {"barrier for electrons": "an error in a change of 1.63 eV, against a bar of 0.50 and 1.60 for predicting no change"}}, "known_limit": "Against 12 measured cases on GaN and SiC, ten of this method's conduction edges were within about 0.8 eV, as often high as low. MgO's was about 3 eV too low, and that of an oxide of Al and Ti 1.5 eV too high. So a change in the barrier for electrons between insulators was no better than predicting none.", "caveats": ["By our own rule, a cell is partly crystallised if its cations' strongest Bragg peak is over half a perfect crystal's. Glassy ones have 0.15 to 0.4 of it, and some lie between.", "The hybrid's gaps of these glasses can miss those of real films by about 2 eV either way. Silica's is 9.9 eV against a measured 8.9 (Afanas'ev and Stesmans, 2000), and MgO's barriers on GaN are 2.3 eV for holes and 0.1 for electrons, against a measured 1.2 and 2.8 (Supardan and colleagues, 2019)."], "against_photoemission": "This very pair wasn't compared. In the check's Ta₂O₅ on GaN, the insulator's conduction edge over the channel's valence edge is 0.78 eV above one group's measured value, and the barrier for holes is 0.44 eV above one group's measured value. This design may miss by another amount.", "quench_ps": 13.8, "partly_crystallised": false, "strongest_bragg_peak_of_the_cations": 0.4, "barriers_ev": {"electrons": 0.839, "holes": 1.457}, "r2scan_gap_at_one_k_point_ev": 2.42, "largest_force_left_ev_angstrom": 0.076, "structure_from_learned_potential": {"lattice_angstrom": [[9.567, 5.524, 0.0], [-9.567, 5.524, 0.0], [0.0, 0.0, 47.797]], "sites_fractional": [["Ga", 0.0006, 0.4981, 0.5878], ["Ga", 0.165, 0.8293, 0.587], ["Ga", 0.0025, 0.9991, 0.5871], ["Ga", 0.1631, 0.3296, 0.5871], ["Ga", 0.331, 0.6655, 0.5872], ["Ga", 0.3315, 0.1675, 0.5867], ["Ga", 0.5052, 0.4994, 0.5873], ["Ga", 0.6664, 0.8334, 0.5844], ["Ga", 0.4981, 0.9976, 0.5857], ["Ga", 0.6642, 0.3275, 0.588], ["Ga", 0.8364, 0.6677, 0.5854], ["Ga", 0.8325, 0.1665, 0.5873], ["N", 0.1646, 0.6638, 0.5729], ["N", 0.3306, 0.9987, 0.5741], ["N", 0.165, 0.166, 0.5726], ["N", 0.3346, 0.4977, 0.5753], ["N", 0.4976, 0.8301, 0.5731], ["N", 0.5009, 0.3319, 0.5738], ["N", 0.6684, 0.6666, 0.5723], ["N", 0.8357, 0.0015, 0.5741], ["N", 0.6664, 0.1638, 0.5728], ["N", 0.8319, 0.4967, 0.5748], ["N", 0.002, 0.8338, 0.5727], ["N", 0.9982, 0.332, 0.5734], ["Ga", 0.166, 0.6661, 0.5327], ["Ga", 0.3325, 0.9998, 0.533], ["Ga", 0.1663, 0.1666, 0.5326], ["Ga", 0.3336, 0.4996, 0.5335], ["Ga", 0.4992, 0.8327, 0.5324], ["Ga", 0.5005, 0.3332, 0.533], ["Ga", 0.6668, 0.6662, 0.5322], ["Ga", 0.8346, 0.0011, 0.5329], ["Ga", 0.6671, 0.1666, 0.5326], ["Ga", 0.8333, 0.499, 0.5333], ["Ga", 0.0007, 0.8339, 0.5325], ["Ga", 0.9997, 0.3332, 0.5329], ["N", 0.0, 0.5, 0.5193], ["N", 0.1667, 0.8333, 0.5193], ["N", 0.0, 0.0, 0.5193], ["N", 0.1667, 0.3333, 0.5193], ["N", 0.3333, 0.6667, 0.5193], ["N", 0.3333, 0.1667, 0.5193], ["N", 0.5, 0.5, 0.5193], ["N", 0.6667, 0.8333, 0.5193], ["N", 0.5, 0.0, 0.5193], ["N", 0.6667, 0.3333, 0.5193], ["N", 0.8333, 0.6667, 0.5193], ["N", 0.8333, 0.1667, 0.5193], ["Ga", 0.0, 0.5, 0.4783], ["Ga", 0.1667, 0.8333, 0.4783], ["Ga", 0.0, 0.0, 0.4783], ["Ga", 0.1667, 0.3333, 0.4783], ["Ga", 0.3333, 0.6667, 0.4783], ["Ga", 0.3333, 0.1667, 0.4783], ["Ga", 0.5, 0.5, 0.4783], ["Ga", 0.6667, 0.8333, 0.4783], ["Ga", 0.5, 0.0, 0.4783], ["Ga", 0.6667, 0.3333, 0.4783], ["Ga", 0.8333, 0.6667, 0.4783], ["Ga", 0.8333, 0.1667, 0.4783], ["N", 0.1667, 0.6667, 0.465], ["N", 0.3333, 1.0, 0.465], ["N", 0.1667, 0.1667, 0.465], ["N", 0.3333, 0.5, 0.465], ["N", 0.5, 0.8333, 0.465], ["N", 0.5, 0.3333, 0.465], ["N", 0.6667, 0.6667, 0.465], ["N", 0.8333, 1.0, 0.465], ["N", 0.6667, 0.1667, 0.465], ["N", 0.8333, 0.5, 0.465], ["N", 0.0, 0.8333, 0.465], ["N", 1.0, 0.3333, 0.465], ["Ga", 0.1667, 0.6667, 0.424], ["Ga", 0.3333, 1.0, 0.424], ["Ga", 0.1667, 0.1667, 0.424], ["Ga", 0.3333, 0.5, 0.424], ["Ga", 0.5, 0.8333, 0.424], ["Ga", 0.5, 0.3333, 0.424], ["Ga", 0.6667, 0.6667, 0.424], ["Ga", 0.8333, 1.0, 0.424], ["Ga", 0.6667, 0.1667, 0.424], ["Ga", 0.8333, 0.5, 0.424], ["Ga", 0.0, 0.8333, 0.424], ["Ga", 1.0, 0.3333, 0.424], ["N", 0.0, 0.5, 0.4106], ["N", 0.1667, 0.8333, 0.4106], ["N", 0.0, 0.0, 0.4106], ["N", 0.1667, 0.3333, 0.4106], ["N", 0.3333, 0.6667, 0.4106], ["N", 0.3333, 0.1667, 0.4106], ["N", 0.5, 0.5, 0.4106], ["N", 0.6667, 0.8333, 0.4106], ["N", 0.5, 0.0, 0.4106], ["N", 0.6667, 0.3333, 0.4106], ["N", 0.8333, 0.6667, 0.4106], ["N", 0.8333, 0.1667, 0.4106], ["Ga", 0.0, 0.5, 0.3697], ["Ga", 0.1667, 0.8333, 0.3697], ["Ga", 0.0, 0.0, 0.3697], ["Ga", 0.1667, 0.3333, 0.3697], ["Ga", 0.3333, 0.6667, 0.3697], ["Ga", 0.3333, 0.1667, 0.3697], ["Ga", 0.5, 0.5, 0.3697], ["Ga", 0.6667, 0.8333, 0.3697], ["Ga", 0.5, 0.0, 0.3697], ["Ga", 0.6667, 0.3333, 0.3697], ["Ga", 0.8333, 0.6667, 0.3697], ["Ga", 0.8333, 0.1667, 0.3697], ["N", 0.1667, 0.6667, 0.3563], ["N", 0.3333, 1.0, 0.3563], ["N", 0.1667, 0.1667, 0.3563], ["N", 0.3333, 0.5, 0.3563], ["N", 0.5, 0.8333, 0.3563], ["N", 0.5, 0.3333, 0.3563], ["N", 0.6667, 0.6667, 0.3563], ["N", 0.8333, 1.0, 0.3563], ["N", 0.6667, 0.1667, 0.3563], ["N", 0.8333, 0.5, 0.3563], ["N", 0.0, 0.8333, 0.3563], ["N", 1.0, 0.3333, 0.3563], ["H", 0.3333, 1.0, 0.3349], ["H", 0.1667, 0.1667, 0.3349], ["H", 0.3333, 0.5, 0.3349], ["H", 0.5, 0.8333, 0.3349], ["H", 0.6667, 0.6667, 0.3349], ["H", 0.6667, 0.1667, 0.3349], ["H", 0.8333, 0.5, 0.3349], ["H", 0.0, 0.8333, 0.3349], ["H", 1.0, 0.3333, 0.3349], ["Ga", 0.0054, 0.5122, 0.9985], ["Ga", 0.1697, 0.8411, 0.9996], ["Ga", 0.0026, 0.0043, 0.0001], ["Ga", 0.1659, 0.3388, 0.001], ["Ga", 0.3349, 0.6762, 0.9995], ["Ga", 0.3323, 0.172, 0.9985], ["Ga", 0.4976, 0.5015, 0.0019], ["Ga", 0.6665, 0.8376, 0.0013], ["Ga", 0.5035, 0.0075, 0.9997], ["Ga", 0.6649, 0.336, 0.001], ["Ga", 0.8336, 0.6717, 0.0004], ["Ga", 0.8345, 0.1728, 0.0004], ["N", 0.1706, 0.6753, 0.0141], ["N", 0.3372, 0.0083, 0.0125], ["N", 0.1674, 0.1721, 0.0142], ["N", 0.3327, 0.5074, 0.013], ["N", 0.5015, 0.8401, 0.0136], ["N", 0.4982, 0.3356, 0.0137], ["N", 0.6658, 0.67, 0.0143], ["N", 0.8346, 0.0042, 0.0129], ["N", 0.6674, 0.1708, 0.0143], ["N", 0.8339, 0.5041, 0.0124], ["N", 0.001, 0.8368, 0.0131], ["N", 0.0004, 0.3421, 0.0128], ["Ga", 0.1673, 0.6678, 0.0542], ["Ga", 0.3341, 0.0013, 0.0537], ["Ga", 0.1672, 0.1673, 0.0543], ["Ga", 0.333, 0.5013, 0.0542], ["Ga", 0.4998, 0.8342, 0.0543], ["Ga", 0.4992, 0.3327, 0.0544], ["Ga", 0.6669, 0.6672, 0.0547], ["Ga", 0.8339, 0.0007, 0.0541], ["Ga", 0.6665, 0.1666, 0.0545], ["Ga", 0.834, 0.5005, 0.0538], ["Ga", 0.0006, 0.8339, 0.0541], ["Ga", 0.0001, 0.335, 0.0539], ["N", 0.0, 0.5, 0.0677], ["N", 0.1667, 0.8333, 0.0677], ["N", 0.0, 0.0, 0.0677], ["N", 0.1667, 0.3333, 0.0677], ["N", 0.3333, 0.6667, 0.0677], ["N", 0.3333, 0.1667, 0.0677], ["N", 0.5, 0.5, 0.0677], ["N", 0.6667, 0.8333, 0.0677], ["N", 0.5, 0.0, 0.0677], ["N", 0.6667, 0.3333, 0.0677], ["N", 0.8333, 0.6667, 0.0677], ["N", 0.8333, 0.1667, 0.0677], ["Ga", 0.0, 0.5, 0.1087], ["Ga", 0.1667, 0.8333, 0.1087], ["Ga", 0.0, 0.0, 0.1087], ["Ga", 0.1667, 0.3333, 0.1087], ["Ga", 0.3333, 0.6667, 0.1087], ["Ga", 0.3333, 0.1667, 0.1087], ["Ga", 0.5, 0.5, 0.1087], ["Ga", 0.6667, 0.8333, 0.1087], ["Ga", 0.5, 0.0, 0.1087], ["Ga", 0.6667, 0.3333, 0.1087], ["Ga", 0.8333, 0.6667, 0.1087], ["Ga", 0.8333, 0.1667, 0.1087], ["N", 0.1667, 0.6667, 0.1221], ["N", 0.3333, 1.0, 0.1221], ["N", 0.1667, 0.1667, 0.1221], ["N", 0.3333, 0.5, 0.1221], ["N", 0.5, 0.8333, 0.1221], ["N", 0.5, 0.3333, 0.1221], ["N", 0.6667, 0.6667, 0.1221], ["N", 0.8333, 1.0, 0.1221], ["N", 0.6667, 0.1667, 0.1221], ["N", 0.8333, 0.5, 0.1221], ["N", 0.0, 0.8333, 0.1221], ["N", 1.0, 0.3333, 0.1221], ["Ga", 0.1667, 0.6667, 0.163], ["Ga", 0.3333, 1.0, 0.163], ["Ga", 0.1667, 0.1667, 0.163], ["Ga", 0.3333, 0.5, 0.163], ["Ga", 0.5, 0.8333, 0.163], ["Ga", 0.5, 0.3333, 0.163], ["Ga", 0.6667, 0.6667, 0.163], ["Ga", 0.8333, 1.0, 0.163], ["Ga", 0.6667, 0.1667, 0.163], ["Ga", 0.8333, 0.5, 0.163], ["Ga", 0.0, 0.8333, 0.163], ["Ga", 1.0, 0.3333, 0.163], ["N", 0.0, 0.5, 0.1764], ["N", 0.1667, 0.8333, 0.1764], ["N", 0.0, 0.0, 0.1764], ["N", 0.1667, 0.3333, 0.1764], ["N", 0.3333, 0.6667, 0.1764], ["N", 0.3333, 0.1667, 0.1764], ["N", 0.5, 0.5, 0.1764], ["N", 0.6667, 0.8333, 0.1764], ["N", 0.5, 0.0, 0.1764], ["N", 0.6667, 0.3333, 0.1764], ["N", 0.8333, 0.6667, 0.1764], ["N", 0.8333, 0.1667, 0.1764], ["Ga", 0.0, 0.5, 0.2174], ["Ga", 0.1667, 0.8333, 0.2174], ["Ga", 0.0, 0.0, 0.2174], ["Ga", 0.1667, 0.3333, 0.2174], ["Ga", 0.3333, 0.6667, 0.2174], ["Ga", 0.3333, 0.1667, 0.2174], ["Ga", 0.5, 0.5, 0.2174], ["Ga", 0.6667, 0.8333, 0.2174], ["Ga", 0.5, 0.0, 0.2174], ["Ga", 0.6667, 0.3333, 0.2174], ["Ga", 0.8333, 0.6667, 0.2174], ["Ga", 0.8333, 0.1667, 0.2174], ["N", 0.1667, 0.6667, 0.2307], ["N", 0.3333, 1.0, 0.2307], ["N", 0.1667, 0.1667, 0.2307], ["N", 0.3333, 0.5, 0.2307], ["N", 0.5, 0.8333, 0.2307], ["N", 0.5, 0.3333, 0.2307], ["N", 0.6667, 0.6667, 0.2307], ["N", 0.8333, 1.0, 0.2307], ["N", 0.6667, 0.1667, 0.2307], ["N", 0.8333, 0.5, 0.2307], ["N", 0.0, 0.8333, 0.2307], ["N", 1.0, 0.3333, 0.2307], ["H", 0.3333, 1.0, 0.2521], ["H", 0.1667, 0.1667, 0.2521], ["H", 0.3333, 0.5, 0.2521], ["H", 0.5, 0.8333, 0.2521], ["H", 0.6667, 0.6667, 0.2521], ["H", 0.6667, 0.1667, 0.2521], ["H", 0.8333, 0.5, 0.2521], ["H", 0.0, 0.8333, 0.2521], ["H", 1.0, 0.3333, 0.2521], ["O", 0.9758, 0.1333, 0.9195], ["O", 0.6979, 0.0606, 0.777], ["O", 0.3654, 0.5804, 0.711], ["O", 0.8244, 0.1774, 0.6268], ["Ta", 0.6451, 0.6519, 0.9444], ["O", 0.5625, 0.5278, 0.6245], ["O", 0.6298, 0.3438, 0.7442], ["O", 0.3799, 0.6948, 0.7655], ["Ta", 0.6958, 0.2097, 0.9399], ["Ta", 0.0127, 0.8351, 0.6527], ["Ta", 0.9869, 0.4268, 0.895], ["O", 0.5963, 0.1948, 0.9022], ["O", 0.8401, 0.7864, 0.6703], ["Nb", 0.678, 0.9104, 0.821], ["Ta", 0.1742, 0.1712, 0.6498], ["O", 0.5647, 0.5983, 0.7369], ["O", 0.852, 0.3716, 0.9236], ["O", 0.2431, 0.2509, 0.9045], ["O", 0.6518, 0.2855, 0.6253], ["O", 0.343, 0.351, 0.7286], ["O", 0.5497, 0.6537, 0.6743], ["O", 0.9514, 0.54, 0.8717], ["O", 0.6855, 0.171, 0.7272], ["O", 0.1424, 0.546, 0.9149], ["Ta", 0.539, 0.8855, 0.7621], ["O", 0.6673, 0.5839, 0.9093], ["O", 0.6627, 0.8, 0.7825], ["O", 0.2209, 0.2349, 0.84], ["O", 0.095, 0.7594, 0.9049], ["O", 0.1897, 0.8584, 0.9614], ["O", 0.3081, 0.184, 0.9605], ["O", 0.719, 0.5994, 0.8584], ["Ta", 0.9839, 0.3182, 0.6532], ["O", 0.1377, 0.7955, 0.6252], ["O", 0.2434, 0.8287, 0.8493], ["O", 0.5979, 0.424, 0.694], ["O", 0.8432, 0.2285, 0.8812], ["O", 0.4424, 0.4968, 0.7824], ["O", 0.5757, 0.8531, 0.725], ["Ta", 0.8394, 0.4965, 0.7548], ["O", 0.9631, 0.665, 0.8286], ["O", 0.3222, 0.3318, 0.6709], ["Ta", 0.0733, 0.7503, 0.8656], ["Ta", 0.1895, 0.621, 0.7855], ["O", 0.325, 0.763, 0.6776], ["O", 0.5377, 0.7157, 0.9146], ["O", 0.5516, 0.1706, 0.6779], ["O", 0.3601, 0.8343, 0.9151], ["O", 0.5038, 0.5071, 0.9629], ["O", 0.7097, 0.3301, 0.8454], ["O", 0.6982, 0.0298, 0.8516], ["O", 0.6751, 0.8262, 0.6232], ["O", 0.5081, 0.8906, 0.8084], ["O", 0.5347, 0.0149, 0.9601], ["Ta", 0.6386, 0.1377, 0.6469], ["O", 0.8169, 0.184, 0.9627], ["O", 0.3043, 0.669, 0.6248], ["O", 0.4625, 0.9906, 0.7524], ["Ta", 0.6415, 0.167, 0.8666], ["O", 0.6377, 0.8122, 0.962], ["Nb", 0.783, 0.5221, 0.8335], ["Ta", 0.8457, 0.0561, 0.8926], ["O", 0.6894, 0.5241, 0.8017], ["O", 0.2576, 0.8196, 0.7924], ["O", 0.4848, 0.1333, 0.7956], ["O", 0.4691, 0.0625, 0.8496], ["O", 0.8934, 0.9833, 0.8157], ["O", 0.8502, 0.699, 0.6239], ["O", 0.5073, 0.0005, 0.6238], ["Ta", 0.6344, 0.6217, 0.7727], ["O", 0.8051, 0.6824, 0.9624], ["O", 0.0488, 0.7076, 0.6717], ["O", 0.77, 0.8587, 0.8875], ["O", 0.1179, 0.4844, 0.6715], ["O", 0.6408, 0.3058, 0.9628], ["O", 0.1605, 0.3298, 0.9622], ["Ta", 0.1718, 0.6549, 0.6514], ["O", 0.6118, 0.9513, 0.6702], ["O", 0.8675, 0.4663, 0.7177], ["O", 0.1143, 0.3886, 0.8724], ["O", 0.1406, 0.0072, 0.6705], ["Ta", 0.1769, 0.7168, 0.9383], ["O", 0.7876, 0.3446, 0.7822], ["Ta", 0.6158, 0.6709, 0.8805], ["O", 0.6722, 0.0127, 0.9158], ["Ta", 0.1562, 0.1839, 0.9433], ["O", 0.2015, 0.0143, 0.8166], ["O", 0.8047, 0.6449, 0.7554], ["O", 0.0281, 0.9951, 0.6254], ["Ta", 0.3458, 0.9712, 0.8168], ["O", 0.0455, 0.5782, 0.9624], ["Ta", 0.508, 0.8585, 0.9359], ["Ta", 0.0575, 0.0404, 0.836], ["O", 0.8157, 0.2889, 0.6737], ["O", 0.0167, 0.4875, 0.6263], ["Ta", 0.6242, 0.1851, 0.7669], ["O", 0.6162, 0.7543, 0.8421], ["O", 0.1687, 0.4566, 0.7624], ["O", 0.4279, 0.5119, 0.8714], ["O", 0.1732, 0.5521, 0.8188], ["Nb", 0.4466, 0.4537, 0.6968], ["Ta", 0.6881, 0.3052, 0.7038], ["Ta", 0.499, 0.7905, 0.689], ["O", 0.0264, 0.1939, 0.6706], ["Ta", 0.6862, 0.6931, 0.6432], ["O", 0.0235, 0.0246, 0.9622], ["Ta", 0.2528, 0.3455, 0.8718], ["Ta", 0.3431, 0.5016, 0.7492], ["O", 0.0185, 0.5925, 0.77], ["O", 0.3075, 0.1884, 0.6238], ["O", 0.346, 0.7187, 0.9608], ["O", 0.1209, 0.2933, 0.6249], ["O", 0.9917, 0.1055, 0.8656], ["O", 0.0261, 0.8904, 0.8599]]}, "structure_after_r2scan": {"lattice_angstrom": [[9.567, 5.524, 0.0], [-9.567, 5.524, 0.0], [0.0, 0.0, 47.797]], "sites_fractional": [["Ga", 0.0006, 0.4972, 0.5878], ["Ga", 0.1647, 0.8282, 0.5872], ["Ga", 0.0023, 0.998, 0.5871], ["Ga", 0.1626, 0.3285, 0.5871], ["Ga", 0.3309, 0.6647, 0.5875], ["Ga", 0.3313, 0.1668, 0.5867], ["Ga", 0.5048, 0.4984, 0.5874], ["Ga", 0.6662, 0.8324, 0.5847], ["Ga", 0.4978, 0.9966, 0.5856], ["Ga", 0.6639, 0.3269, 0.5878], ["Ga", 0.8361, 0.6669, 0.5853], ["Ga", 0.832, 0.1654, 0.5871], ["N", 0.1646, 0.663, 0.5731], ["N", 0.3303, 0.9979, 0.5742], ["N", 0.1647, 0.1652, 0.5727], ["N", 0.3342, 0.4969, 0.5755], ["N", 0.4976, 0.8291, 0.5732], ["N", 0.5007, 0.3311, 0.5738], ["N", 0.6683, 0.666, 0.5724], ["N", 0.8355, 0.0004, 0.5742], ["N", 0.6663, 0.1631, 0.5728], ["N", 0.8321, 0.4961, 0.5748], ["N", 0.002, 0.833, 0.5728], ["N", 0.998, 0.3312, 0.5735], ["Ga", 0.1661, 0.6661, 0.5328], ["Ga", 0.3324, 0.9997, 0.533], ["Ga", 0.1663, 0.1666, 0.5326], ["Ga", 0.3335, 0.4995, 0.5336], ["Ga", 0.4992, 0.8325, 0.5325], ["Ga", 0.5004, 0.3331, 0.533], ["Ga", 0.6668, 0.6662, 0.5322], ["Ga", 0.8345, 0.0009, 0.5329], ["Ga", 0.6671, 0.1666, 0.5325], ["Ga", 0.8333, 0.499, 0.5333], ["Ga", 0.0008, 0.8338, 0.5325], ["Ga", 0.9997, 0.3332, 0.5329], ["N", 0.0, 0.5, 0.5193], ["N", 0.1667, 0.8333, 0.5193], ["N", 0.0, 0.0, 0.5193], ["N", 0.1667, 0.3333, 0.5193], ["N", 0.3333, 0.6667, 0.5193], ["N", 0.3333, 0.1667, 0.5193], ["N", 0.5, 0.5, 0.5193], ["N", 0.6667, 0.8333, 0.5193], ["N", 0.5, 0.0, 0.5193], ["N", 0.6667, 0.3333, 0.5193], ["N", 0.8333, 0.6667, 0.5193], ["N", 0.8333, 0.1667, 0.5193], ["Ga", 0.0, 0.5, 0.4783], ["Ga", 0.1667, 0.8333, 0.4783], ["Ga", 0.0, 0.0, 0.4783], ["Ga", 0.1667, 0.3333, 0.4783], ["Ga", 0.3333, 0.6667, 0.4783], ["Ga", 0.3333, 0.1667, 0.4783], ["Ga", 0.5, 0.5, 0.4783], ["Ga", 0.6667, 0.8333, 0.4783], ["Ga", 0.5, 0.0, 0.4783], ["Ga", 0.6667, 0.3333, 0.4783], ["Ga", 0.8333, 0.6667, 0.4783], ["Ga", 0.8333, 0.1667, 0.4783], ["N", 0.1667, 0.6667, 0.465], ["N", 0.3333, 1.0, 0.465], ["N", 0.1667, 0.1667, 0.465], ["N", 0.3333, 0.5, 0.465], ["N", 0.5, 0.8333, 0.465], ["N", 0.5, 0.3333, 0.465], ["N", 0.6667, 0.6667, 0.465], ["N", 0.8333, 1.0, 0.465], ["N", 0.6667, 0.1667, 0.465], ["N", 0.8333, 0.5, 0.465], ["N", 0.0, 0.8333, 0.465], ["N", 1.0, 0.3333, 0.465], ["Ga", 0.1667, 0.6667, 0.424], ["Ga", 0.3333, 1.0, 0.424], ["Ga", 0.1667, 0.1667, 0.424], ["Ga", 0.3333, 0.5, 0.424], ["Ga", 0.5, 0.8333, 0.424], ["Ga", 0.5, 0.3333, 0.424], ["Ga", 0.6667, 0.6667, 0.424], ["Ga", 0.8333, 1.0, 0.424], ["Ga", 0.6667, 0.1667, 0.424], ["Ga", 0.8333, 0.5, 0.424], ["Ga", 0.0, 0.8333, 0.424], ["Ga", 1.0, 0.3333, 0.424], ["N", 0.0, 0.5, 0.4106], ["N", 0.1667, 0.8333, 0.4106], ["N", 0.0, 0.0, 0.4106], ["N", 0.1667, 0.3333, 0.4106], ["N", 0.3333, 0.6667, 0.4106], ["N", 0.3333, 0.1667, 0.4106], ["N", 0.5, 0.5, 0.4106], ["N", 0.6667, 0.8333, 0.4106], ["N", 0.5, 0.0, 0.4106], ["N", 0.6667, 0.3333, 0.4106], ["N", 0.8333, 0.6667, 0.4106], ["N", 0.8333, 0.1667, 0.4106], ["Ga", 0.0, 0.5, 0.3697], ["Ga", 0.1667, 0.8333, 0.3697], ["Ga", 0.0, 0.0, 0.3697], ["Ga", 0.1667, 0.3333, 0.3697], ["Ga", 0.3333, 0.6667, 0.3697], ["Ga", 0.3333, 0.1667, 0.3697], ["Ga", 0.5, 0.5, 0.3697], ["Ga", 0.6667, 0.8333, 0.3697], ["Ga", 0.5, 0.0, 0.3697], ["Ga", 0.6667, 0.3333, 0.3697], ["Ga", 0.8333, 0.6667, 0.3697], ["Ga", 0.8333, 0.1667, 0.3697], ["N", 0.1667, 0.6667, 0.3563], ["N", 0.3333, 1.0, 0.3563], ["N", 0.1667, 0.1667, 0.3563], ["N", 0.3333, 0.5, 0.3563], ["N", 0.5, 0.8333, 0.3563], ["N", 0.5, 0.3333, 0.3563], ["N", 0.6667, 0.6667, 0.3563], ["N", 0.8333, 1.0, 0.3563], ["N", 0.6667, 0.1667, 0.3563], ["N", 0.8333, 0.5, 0.3563], ["N", 0.0, 0.8333, 0.3563], ["N", 1.0, 0.3333, 0.3563], ["H", 0.3333, 1.0, 0.3349], ["H", 0.1667, 0.1667, 0.3349], ["H", 0.3333, 0.5, 0.3349], ["H", 0.5, 0.8333, 0.3349], ["H", 0.6667, 0.6667, 0.3349], ["H", 0.6667, 0.1667, 0.3349], ["H", 0.8333, 0.5, 0.3349], ["H", 0.0, 0.8333, 0.3349], ["H", 1.0, 0.3333, 0.3349], ["Ga", 0.0052, 0.509, 0.9988], ["Ga", 0.1694, 0.8378, 0.9995], ["Ga", 0.0025, 0.001, 0.0006], ["Ga", 0.1654, 0.3349, 0.0007], ["Ga", 0.3345, 0.6727, 0.9996], ["Ga", 0.3327, 0.1691, 0.999], ["Ga", 0.498, 0.4988, 0.0023], ["Ga", 0.6662, 0.834, 0.0012], ["Ga", 0.5035, 0.0037, 0.9993], ["Ga", 0.6648, 0.3324, 0.0009], ["Ga", 0.8341, 0.669, 0.0008], ["Ga", 0.8342, 0.1695, 0.0003], ["N", 0.1707, 0.6726, 0.0141], ["N", 0.3374, 0.0049, 0.0125], ["N", 0.1677, 0.1697, 0.0144], ["N", 0.3323, 0.504, 0.0128], ["N", 0.5014, 0.8371, 0.0135], ["N", 0.4989, 0.333, 0.0138], ["N", 0.666, 0.6675, 0.0145], ["N", 0.8342, 0.0012, 0.0129], ["N", 0.6671, 0.1674, 0.0142], ["N", 0.8336, 0.5009, 0.0125], ["N", 0.0015, 0.8338, 0.0135], ["N", 0.0003, 0.3388, 0.0128], ["Ga", 0.1673, 0.6676, 0.0543], ["Ga", 0.3342, 0.0008, 0.0536], ["Ga", 0.1672, 0.1671, 0.0545], ["Ga", 0.3327, 0.5008, 0.0542], ["Ga", 0.4998, 0.834, 0.0543], ["Ga", 0.4994, 0.3324, 0.0545], ["Ga", 0.6669, 0.667, 0.0548], ["Ga", 0.8337, 0.0003, 0.0541], ["Ga", 0.6663, 0.1662, 0.0545], ["Ga", 0.8338, 0.5, 0.0539], ["Ga", 0.0007, 0.8334, 0.0542], ["Ga", 0.0, 0.3345, 0.0539], ["N", 0.0, 0.5, 0.0677], ["N", 0.1667, 0.8333, 0.0677], ["N", 0.0, 0.0, 0.0677], ["N", 0.1667, 0.3333, 0.0677], ["N", 0.3333, 0.6667, 0.0677], ["N", 0.3333, 0.1667, 0.0677], ["N", 0.5, 0.5, 0.0677], ["N", 0.6667, 0.8333, 0.0677], ["N", 0.5, 0.0, 0.0677], ["N", 0.6667, 0.3333, 0.0677], ["N", 0.8333, 0.6667, 0.0677], ["N", 0.8333, 0.1667, 0.0677], ["Ga", 0.0, 0.5, 0.1087], ["Ga", 0.1667, 0.8333, 0.1087], ["Ga", 0.0, 0.0, 0.1087], ["Ga", 0.1667, 0.3333, 0.1087], ["Ga", 0.3333, 0.6667, 0.1087], ["Ga", 0.3333, 0.1667, 0.1087], ["Ga", 0.5, 0.5, 0.1087], ["Ga", 0.6667, 0.8333, 0.1087], ["Ga", 0.5, 0.0, 0.1087], ["Ga", 0.6667, 0.3333, 0.1087], ["Ga", 0.8333, 0.6667, 0.1087], ["Ga", 0.8333, 0.1667, 0.1087], ["N", 0.1667, 0.6667, 0.1221], ["N", 0.3333, 1.0, 0.1221], ["N", 0.1667, 0.1667, 0.1221], ["N", 0.3333, 0.5, 0.1221], ["N", 0.5, 0.8333, 0.1221], ["N", 0.5, 0.3333, 0.1221], ["N", 0.6667, 0.6667, 0.1221], ["N", 0.8333, 1.0, 0.1221], ["N", 0.6667, 0.1667, 0.1221], ["N", 0.8333, 0.5, 0.1221], ["N", 0.0, 0.8333, 0.1221], ["N", 1.0, 0.3333, 0.1221], ["Ga", 0.1667, 0.6667, 0.163], ["Ga", 0.3333, 1.0, 0.163], ["Ga", 0.1667, 0.1667, 0.163], ["Ga", 0.3333, 0.5, 0.163], ["Ga", 0.5, 0.8333, 0.163], ["Ga", 0.5, 0.3333, 0.163], ["Ga", 0.6667, 0.6667, 0.163], ["Ga", 0.8333, 1.0, 0.163], ["Ga", 0.6667, 0.1667, 0.163], ["Ga", 0.8333, 0.5, 0.163], ["Ga", 0.0, 0.8333, 0.163], ["Ga", 1.0, 0.3333, 0.163], ["N", 0.0, 0.5, 0.1764], ["N", 0.1667, 0.8333, 0.1764], ["N", 0.0, 0.0, 0.1764], ["N", 0.1667, 0.3333, 0.1764], ["N", 0.3333, 0.6667, 0.1764], ["N", 0.3333, 0.1667, 0.1764], ["N", 0.5, 0.5, 0.1764], ["N", 0.6667, 0.8333, 0.1764], ["N", 0.5, 0.0, 0.1764], ["N", 0.6667, 0.3333, 0.1764], ["N", 0.8333, 0.6667, 0.1764], ["N", 0.8333, 0.1667, 0.1764], ["Ga", 0.0, 0.5, 0.2174], ["Ga", 0.1667, 0.8333, 0.2174], ["Ga", 0.0, 0.0, 0.2174], ["Ga", 0.1667, 0.3333, 0.2174], ["Ga", 0.3333, 0.6667, 0.2174], ["Ga", 0.3333, 0.1667, 0.2174], ["Ga", 0.5, 0.5, 0.2174], ["Ga", 0.6667, 0.8333, 0.2174], ["Ga", 0.5, 0.0, 0.2174], ["Ga", 0.6667, 0.3333, 0.2174], ["Ga", 0.8333, 0.6667, 0.2174], ["Ga", 0.8333, 0.1667, 0.2174], ["N", 0.1667, 0.6667, 0.2307], ["N", 0.3333, 1.0, 0.2307], ["N", 0.1667, 0.1667, 0.2307], ["N", 0.3333, 0.5, 0.2307], ["N", 0.5, 0.8333, 0.2307], ["N", 0.5, 0.3333, 0.2307], ["N", 0.6667, 0.6667, 0.2307], ["N", 0.8333, 1.0, 0.2307], ["N", 0.6667, 0.1667, 0.2307], ["N", 0.8333, 0.5, 0.2307], ["N", 0.0, 0.8333, 0.2307], ["N", 1.0, 0.3333, 0.2307], ["H", 0.3333, 1.0, 0.2521], ["H", 0.1667, 0.1667, 0.2521], ["H", 0.3333, 0.5, 0.2521], ["H", 0.5, 0.8333, 0.2521], ["H", 0.6667, 0.6667, 0.2521], ["H", 0.6667, 0.1667, 0.2521], ["H", 0.8333, 0.5, 0.2521], ["H", 0.0, 0.8333, 0.2521], ["H", 1.0, 0.3333, 0.2521], ["O", 0.9716, 0.1131, 0.9202], ["O", 0.6954, 0.0492, 0.7754], ["O", 0.3652, 0.5688, 0.7119], ["O", 0.8231, 0.1745, 0.6266], ["Ta", 0.6454, 0.6423, 0.9447], ["O", 0.5616, 0.5247, 0.6246], ["O", 0.629, 0.3361, 0.7447], ["O", 0.3818, 0.6794, 0.767], ["Ta", 0.6955, 0.1997, 0.9397], ["Ta", 0.0122, 0.8315, 0.6527], ["Ta", 0.9875, 0.4136, 0.8951], ["O", 0.5957, 0.1802, 0.9022], ["O", 0.8397, 0.783, 0.6704], ["Nb", 0.6788, 0.8917, 0.8217], ["Ta", 0.1712, 0.1652, 0.6495], ["O", 0.568, 0.5914, 0.7372], ["O", 0.8517, 0.3609, 0.9235], ["O", 0.2404, 0.2313, 0.9051], ["O", 0.6512, 0.2848, 0.6252], ["O", 0.3461, 0.3406, 0.7283], ["O", 0.5485, 0.6484, 0.6743], ["O", 0.9527, 0.526, 0.8713], ["O", 0.6731, 0.1577, 0.7264], ["O", 0.1411, 0.5322, 0.9156], ["Ta", 0.5371, 0.8733, 0.7623], ["O", 0.667, 0.5703, 0.91], ["O", 0.663, 0.7871, 0.7833], ["O", 0.2241, 0.2195, 0.84], ["O", 0.0915, 0.7433, 0.9052], ["O", 0.1876, 0.8462, 0.9613], ["O", 0.3093, 0.1757, 0.9611], ["O", 0.7133, 0.5769, 0.8587], ["Ta", 0.9831, 0.3136, 0.6531], ["O", 0.1379, 0.7938, 0.6254], ["O", 0.2461, 0.8132, 0.85], ["O", 0.5988, 0.4191, 0.6943], ["O", 0.8447, 0.2143, 0.8818], ["O", 0.4484, 0.4808, 0.7823], ["O", 0.5724, 0.8424, 0.7251], ["Ta", 0.8401, 0.4832, 0.7552], ["O", 0.9623, 0.6571, 0.8294], ["O", 0.3191, 0.3263, 0.6709], ["Ta", 0.0756, 0.7378, 0.8656], ["Ta", 0.1884, 0.6032, 0.7863], ["O", 0.3215, 0.7545, 0.6784], ["O", 0.5364, 0.7029, 0.9146], ["O", 0.5496, 0.1659, 0.6774], ["O", 0.3584, 0.8217, 0.9151], ["O", 0.5045, 0.4986, 0.9633], ["O", 0.7124, 0.3139, 0.8456], ["O", 0.6999, 0.0113, 0.8529], ["O", 0.6742, 0.823, 0.6235], ["O", 0.5143, 0.8835, 0.8091], ["O", 0.5338, 0.0048, 0.9599], ["Ta", 0.638, 0.1365, 0.6463], ["O", 0.816, 0.1723, 0.9624], ["O", 0.3041, 0.6655, 0.6252], ["O", 0.4562, 0.9744, 0.753], ["Ta", 0.6436, 0.1512, 0.8668], ["O", 0.6359, 0.8023, 0.9622], ["Nb", 0.7852, 0.5067, 0.8338], ["Ta", 0.8458, 0.0396, 0.8924], ["O", 0.6957, 0.5108, 0.8014], ["O", 0.2611, 0.8032, 0.7933], ["O", 0.4824, 0.1198, 0.7955], ["O", 0.4718, 0.0473, 0.8497], ["O", 0.891, 0.9658, 0.817], ["O", 0.8502, 0.6964, 0.624], ["O", 0.5063, 0.9976, 0.6236], ["Ta", 0.6391, 0.6111, 0.7726], ["O", 0.8056, 0.6752, 0.9628], ["O", 0.0483, 0.7043, 0.6719], ["O", 0.7686, 0.8417, 0.8877], ["O", 0.116, 0.4792, 0.6716], ["O", 0.6419, 0.2959, 0.9629], ["O", 0.1571, 0.3163, 0.9621], ["Ta", 0.1695, 0.65, 0.6514], ["O", 0.6084, 0.9456, 0.6705], ["O", 0.8677, 0.4524, 0.7183], ["O", 0.1163, 0.3748, 0.8733], ["O", 0.1398, 0.0038, 0.6707], ["Ta", 0.1752, 0.7045, 0.9382], ["O", 0.7866, 0.3269, 0.7815], ["Ta", 0.6124, 0.6517, 0.8808], ["O", 0.6709, 0.9987, 0.9155], ["Ta", 0.1553, 0.1704, 0.9436], ["O", 0.2027, 0.9977, 0.8173], ["O", 0.8092, 0.6348, 0.7557], ["O", 0.0259, 0.9928, 0.6256], ["Ta", 0.3487, 0.9573, 0.817], ["O", 0.0433, 0.5658, 0.9624], ["Ta", 0.5079, 0.8473, 0.9356], ["Ta", 0.0598, 0.0265, 0.8362], ["O", 0.8134, 0.2836, 0.6735], ["O", 0.0149, 0.4851, 0.6265], ["Ta", 0.6189, 0.1721, 0.766], ["O", 0.6115, 0.7343, 0.8426], ["O", 0.1721, 0.4389, 0.7643], ["O", 0.426, 0.4922, 0.8727], ["O", 0.1628, 0.5376, 0.82], ["Nb", 0.4451, 0.4473, 0.6965], ["Ta", 0.6859, 0.2987, 0.7034], ["Ta", 0.4974, 0.7845, 0.6888], ["O", 0.0244, 0.1894, 0.6707], ["Ta", 0.6863, 0.6898, 0.6431], ["O", 0.0242, 0.0113, 0.9629], ["Ta", 0.2504, 0.3257, 0.8723], ["Ta", 0.3461, 0.488, 0.7498], ["O", 0.0196, 0.5777, 0.7705], ["O", 0.3066, 0.1845, 0.6239], ["O", 0.3452, 0.7083, 0.9608], ["O", 0.1198, 0.2907, 0.6251], ["O", 0.9969, 0.0942, 0.8661], ["O", 0.0317, 0.8812, 0.861]]}, "definitions": "The barrier for holes is the channel's valence edge less the insulator's, and that for electrons is the insulator's conduction edge less the channel's. By our own rule, the glass's valence edge passes over one filled level for every 20 anions, which in oxides usually puts it 0.2 to 0.7 eV under the highest, and with nitrogen can put it further. Its conduction edge passes over up to as many empty levels that are spread over fewer than ten atoms.", "run_times": ["r²SCAN and HSE06 on the channel's crystal (4 atoms): 11 s on 16 vCPUs (Intel Xeon).", "melt, quench and vibrations of the glass with PET-MAD, 6 runs (98 atoms): 965 to 2,458 s each on 4 vCPUs (AMD EPYC, Intel Xeon).", "r²SCAN relaxation of the glass in the DFT code, 6 runs (98 atoms): 195 to 579 s each on 16 vCPUs (AMD EPYC, Intel Xeon).", "levels of the glass in the DFT code, once with HSE06 and twice with dielectric-dependent PBE0, 6 runs (98 atoms): 255 to 442 s each on 16 vCPUs (AMD EPYC, Intel Xeon).", "melt and quench of the insulator on the channel with PET-MAD, 10 runs (282 atoms): 638 to 1,809 s each on 16 vCPUs (AMD EPYC, Intel Xeon).", "r²SCAN relaxation of the stack in the DFT code, 10 runs (372 atoms): 343 to 1,352 s each on 16 vCPUs (AMD EPYC, Intel Xeon)."]}